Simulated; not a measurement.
{"formula": "Lu2O3", "space_group": "R-3c", "property": "phonon spectrum", "method": {"name": "harmonic phonons by finite displacements in r²SCAN", "program": "The DFT code for the forces and phonopy 4.13 for the interpolation, with our own scripts for the force constants and sums", "known_error": "In our tests of r²SCAN on insulators without moments, the highest optical frequency at Γ, without any longitudinal shift, was typically 1.3% from the measured one (91 crystals) and the entropy at 298 K 1.2% (62), with nine in ten within about 6 and 4%, but one soft polar mode was 30% too low."}, "notes": ["The force constants are from frozen waves at 4 distinct wavevectors, on a superlattice that is at least 11 Å across.", "The LO–TO splitting is from Born charges and ε∞ found by perturbation theory with r²SCAN.", "The sums over the modes are given whether or not the crystal survives to each temperature, and leave out anharmonicity and thermal expansion.", "An instability between the calculated wavevectors could be missed, as could a weak one to a uniform strain.", "The Debye temperature is that of a Debye spectrum with the same mean frequency, and can lie far from the usual one, which rests on the sound waves.", "The dispersion's lines are in the reciprocal axes of the conventional cell, and run from Γ up to the wave that doubles the primitive cell. A point with * is interpolated, which is least sure for the lowest branches, and can make a real mode imaginary. At ζ = 0 the longitudinal modes have their shift for that direction.", "Wavevectors q are in the reciprocal axes of the conventional cell.", "The remaining notes are on the crystal's structure and ground state.", "The gap in r²SCAN is typically 20 to 30% too narrow, by our tests."], "caution": "The crystal's structure or ground state is in some doubt; see the notes after the results.", "values": {"has_imaginary_modes": false, "highest_frequency_cm-1": 616, "optical_frequencies_at_gamma_cm-1": [112, 137, 137, 146, 151, 151, 181, 181, 195, 269, 284, 284, 288, 288, 336, 386, 386, 412, 412, 430, 451, 475, 475, 508, 508, 569, 615], "frequencies_at_zone_boundary_cm-1": {"q = (0, 1/2, 1)": [73, 87, 88, 92, 111, 118, 124, 132, 150, 160, 196, 211, 249, 284, 285, 306, 332, 348, 380, 408, 411, 419, 450, 451, 457, 465, 539, 582, 599, 610], "q = (1/2, 0, 1/2)": [79, 79, 82, 82, 102, 102, 161, 161, 172, 172, 180, 180, 251, 251, 290, 290, 352, 352, 398, 398, 415, 415, 437, 437, 479, 479, 572, 572, 600, 600], "q = (0, 0, 3/2)": [86, 86, 86, 86, 98, 98, 155, 155, 176, 176, 176, 176, 288, 288, 288, 288, 323, 323, 405, 405, 405, 405, 487, 487, 487, 487, 532, 532, 606, 606]}, "dispersion_cm-1": {"(ζ, 0, 0)": {"ζ = 0": [0, 0, 0, 112, 137, 137, 146, 151, 151, 181, 181, 195, 269, 284, 284, 288, 336, 351, 386, 412, 412, 430, 451, 468, 475, 508, 508, 569, 609, 615], "ζ = 3/4*": [61, 76, 90, 99, 105, 117, 135, 150, 160, 172, 189, 192, 271, 276, 279, 313, 332, 334, 393, 398, 412, 421, 448, 469, 477, 480, 543, 561, 600, 610], "ζ = 3/2": [73, 87, 88, 92, 111, 118, 124, 132, 150, 160, 196, 211, 249, 284, 285, 306, 332, 348, 380, 408, 411, 419, 450, 451, 457, 465, 539, 582, 599, 610]}, "(ζ, ζ, 0)": {"ζ = 0": [0, 0, 0, 112, 137, 137, 146, 151, 151, 181, 181, 195, 269, 284, 284, 288, 336, 351, 386, 412, 412, 430, 451, 468, 475, 508, 508, 569, 609, 615], "ζ = 1/3*": [71, 82, 83, 92, 103, 108, 125, 140, 176, 180, 182, 195, 249, 276, 281, 310, 341, 356, 395, 402, 402, 410, 432, 443, 457, 475, 572, 576, 600, 603], "ζ = 1/2": [73, 87, 88, 92, 111, 118, 124, 132, 150, 160, 196, 211, 249, 284, 285, 306, 332, 348, 380, 408, 411, 419, 450, 451, 457, 465, 539, 582, 599, 610]}, "(0, 0, ζ)": {"ζ = 0": [0, 0, 0, 112, 137, 137, 146, 151, 151, 181, 181, 195, 284, 284, 288, 288, 336, 372, 386, 386, 412, 412, 451, 475, 475, 508, 508, 569, 594, 615], "ζ = 3/4*": [49, 49, 76, 106, 116, 116, 139, 164, 164, 182, 182, 182, 279, 279, 299, 299, 329, 344, 381, 381, 419, 419, 478, 478, 487, 502, 502, 557, 596, 615], "ζ = 3/2": [86, 86, 86, 86, 98, 98, 155, 155, 176, 176, 176, 176, 288, 288, 288, 288, 323, 323, 405, 405, 405, 405, 487, 487, 487, 487, 532, 532, 606, 606]}}, "density_of_states": {"bin_width_cm-1": 40, "percent_of_modes": [0, 5, 13, 9, 11, 1, 7, 6, 7, 4, 11, 10, 2, 3, 5, 5]}, "mean_frequency_cm-1": 305, "mean_frequency_by_element_cm-1": {"Lu": 140, "O": 414}, "debye_temperature_of_the_mean_frequency_K": 584, "widest_gap_cm-1": 37, "branch_groups": [{"branches": 12, "range_cm-1": [0, 211], "kinetic_energy_percent": {"Lu": 95}}, {"branches": 6, "range_cm-1": [248, 372], "kinetic_energy_percent": {"O": 95}}, {"branches": 12, "range_cm-1": [379, 616], "kinetic_energy_percent": {"O": 98}}], "zero_point_energy_meV_per_atom": 56.7, "vibrational_free_energy_meV_per_atom": {"50 K": 56, "100 K": 54, "200 K": 43, "298 K": 23, "600 K": -75, "1000 K": -262}, "vibrational_entropy_J_per_K_mol_atoms": {"50 K": 1.9, "100 K": 6.4, "200 K": 15.4, "298 K": 22.9, "600 K": 38.4, "1000 K": 50.7}, "isochoric_heat_capacity_J_per_K_mol_atoms": {"50 K": 4.1, "100 K": 9.4, "200 K": 16.7, "298 K": 20.3, "600 K": 23.6, "1000 K": 24.4}, "isochoric_specific_heat_at_298_K_J_per_g_K": 0.255, "mean_on_site_force_constant_N_per_m": {"Lu": 255, "O": 175}, "rms_displacement_along_one_axis_at_298_K_Å": {"Lu": 0.063, "O": 0.075}, "rms_displacement_along_one_axis_at_0_K_Å": {"Lu": 0.029, "O": 0.054}, "rms_displacement_by_axis_at_298_K_Å": {"Lu": {"c": 0.066, "perpendicular to c": 0.062}, "O": {"c": 0.08, "perpendicular to c": 0.073}}}, "measured": ["Measured on Lu2O3 (Mn2O3 type, Ia-3): Debye temperature 376.1 K (polycrystal, 293 K, from elastic constants, 96% dense).", "Measured on Lu2O3 (Mn2O3 type, Ia-3): heat capacity 102.1 J/(mol K), or 20.42 J/(K·mol of atoms) (293 K).", "Measured on Lu2O3 (Ia-3): heat capacity 101.76 J/(mol K) (298.15 K).", "Measured on Lu2O3 (Ia-3): heat capacity 101.8 J/(mol K) (298.15 K).", "Measured on Lu2O3 (Ia-3): highest zone-centre phonon 612 cm⁻¹ (Raman).", "Measured on Lu2O3 (Ia-3): standard entropy 26 cal/(mol K), or 21.8 J/(K·mol of atoms).", "Measured on Lu2O3 (Ia-3): standard entropy 109.96 J/(mol K) (298.15 K).", "Measured on Lu2O3 (Ia-3): standard entropy 110 J/(mol K) (298.15 K, evaluated compilation)."], "structure": {"cell": {"a": 5.631, "c": 14.852}, "sites": [["Lu", "12c", 0, 0, 0.1426], ["O", "18e", 0.2946, 0, 0.25]], "relaxed_in": "r²SCAN", "starting_structure": "a calculated one from the Alexandria database"}, "ground_state": {"method": "r²SCAN", "program": "dft", "energy_above_hull_meV_per_atom": 44, "magnetic_order": "none"}, "notes_on_the_results": {"notes": ["The optical frequencies at Γ are without the shift of the longitudinal modes, which takes none above the highest.", "The zone's boundary is listed only where a wave doubles the cell. The softest mode there has 93% of its kinetic energy on Lu. Lu moves furthest.", "The remaining notes are on the crystal's structure and ground state.", "The crystal lies 44 meV per atom above another structure of this formula, a measured one (COD 1537844) in space group Ia-3."]}, "run_times": {"this_property": ["r²SCAN single point, 26 runs: from 9 s (10 atoms, 4×4×4 k-mesh) to 46 s (20 atoms, 32 k-points) on 4 vCPUs (AMD EPYC), summing to 12 min.", "r²SCAN DFPT permittivity and Born charges with their ground state (10 atoms, 4×4×4 k-mesh, further k-points of its own for the field's response): 23 s on 4 vCPUs (AMD EPYC).", "phonopy, phonon spectrum and thermal properties from given force constants (10 atoms): 3 s on 4 vCPUs (Intel Xeon).", "phonopy, phonon density of states from given force constants (10 atoms): 2 s on 4 vCPUs (Intel Xeon).", "phonopy, phonon dispersion from given force constants (10 atoms): 1 s on 4 vCPUs (Intel Xeon).", "Together these used 51 vCPU-minutes."]}}